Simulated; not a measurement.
{"formula": "Cs2CuPdO4", "space_group": "Amm2", "property": "magnetic ground state among collinear orders", "method": {"name": "r²SCAN+U (U = 3 eV on Cu)", "program": "dft", "known_error": "It can choose the wrong order, or give one to a crystal that really has none, and on three antiferromagnets of divalent Cu in our tests, r²SCAN with a U made the strongest coupling 1.3 to 1.9 times the measured one. Its competing phases and elements may have used any of our builds. Put on one zero, their energies agreed within 0.13 meV per atom in nine of ten, but about one magnetic run in fifty ended in another state."}, "notes": ["The moments are spins alone, and a site's is that within a sphere whose radius is about 0.4 of its atom's shortest bond.", "A label such as O1 counts that element's sites, in the structure's order."], "caution": "Some of these results are doubtful; see the notes after them.", "structure": {"cell": {"a": 5.704, "b": 5.267, "c": 12.265}, "sites": [["Cs", "2a", 0, 0, 0], ["Cs", "2b", 0.5, 0, 0.3729], ["Cu", "2a", 0, 0, 0.685], ["Pd", "2b", 0.5, 0, 0.681], ["O", "4c", 0.2293, 0, 0.5812], ["O", "4c", 0.2364, 0, 0.7851]], "relaxed_in": "r²SCAN+U (U = 3 eV on Cu)", "starting_structure": "a calculated one from the Open Quantum Materials Database"}, "values": {"magnetic_order": "ferromagnetic", "kind_of_order_is_decided_in_this_method": false, "net_moment_μB_per_formula_unit": 1.0, "magnetisation_T": 0.063, "site_moments_μB": {"Pd": 0.36, "O1": 0.12, "O2": 0.13}, "spin_polarisation_at_fermi_level_percent": -100, "whole_band_gap_of_the_insulating_spin_eV": 1.13, "list_of_orders": [{"order": "parallel spins", "energy_meV_per_magnetic_atom": 0}, {"order": "spins opposed in none of the Pd–Pd pairs at 5.27 Å, none at 5.70 Å and all at 6.67 Å", "energy_meV_per_magnetic_atom": 0.9}, {"order": "spins opposed in all of the Pd–Pd pairs at 5.27 Å, none at 5.70 Å and half at 6.67 Å", "energy_meV_per_magnetic_atom": 3.7}, {"order": "spins opposed in all of the Pd–Pd pairs at 5.27 Å, all at 5.70 Å and half at 6.67 Å", "energy_meV_per_magnetic_atom": 11.6}]}, "ground_state": {"method": "r²SCAN+U", "program": "dft", "energy_above_hull_meV_per_atom": 61}, "notes_on_the_results": {"notes": ["By their coarse meshes of k-points, the list's energies can be several meV off.", "The polarisation is averaged over about 0.1 eV, and is negative since it favours the minority spin.", "The magnetic order is undecided, since the lowest states are too close to rank with confidence. One of them has opposed spins and no net moment, and the values are for another.", "This is the lowest state found from nine collinear starts. The list's distances and energies, per Pd, are from rougher runs with fewer k-points, on the structure relaxed from parallel spins. With the full k-points, and relaxed only where that promised a gain, the best other state lies 0.9 meV per Pd higher. The list leaves out further states, from +13.8 up.", "It is a half-metal, with its gap in the majority spin.", "The crystal comes out as a metal with its U, which suits insulators: a U favours moments, and an order of charges or orbitals that would open a gap can be missed."]}}